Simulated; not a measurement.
{"formula": "CaAu2SiTe4", "space_group": "I222", "property": "spin–orbit splittings at the band edges", "method": {"name": "r²SCAN with spin–orbit coupling", "program": "dft", "known_error": "In our tests on 11 semiconductors with no atom heavier than tellurium, r²SCAN's split-off energies were typically 5% under the measured ones (in Carrier and Wei, arXiv:cond-mat/0403409), while its gaps are usually too narrow, and its spin splittings have had only one test against measurement (Sakano et al., arXiv:1205.3005)."}, "notes": ["The bands, and so the gap, were made self-consistent with spin–orbit coupling, with no atom moved.", "Coordinates of k are in the reciprocal axes of the conventional cell.", "The remaining notes are on the crystal's structure and ground state.", "Without spin–orbit coupling, a narrow gap in r²SCAN+rVV10 of a compound of Sb, Te, Hg or Tl can be too wide as well as too narrow."], "values": {"r²SCAN_gap_without_the_coupling_eV": 0.75, "r²SCAN_gap_with_the_coupling_eV": 0.71, "valence_top_at": "near k = (0.19, 0, 1)", "conduction_bottom_at": "zone-boundary point k = (0, 0, 1)", "valence_spin_splitting_meV": 57, "valence_spin_splitting_coefficient_α_eV_Å": 0.42, "conduction_spin_splitting_meV": 0, "conduction_spin_splitting_coefficient_α_eV_Å": 0.06}, "structure": {"cell": {"a": 7.111, "b": 7.618, "c": 9.038}, "sites": [["Ca", "2a", 0, 0, 0], ["Au", "4h", 0.5, 0.3025, 0], ["Si", "2d", 0, 0.5, 0], ["Te", "8k", 0.2022, 0.31, 0.1677]], "relaxed_in": "r²SCAN+rVV10", "starting_structure": "a calculated one from the Alexandria database"}, "ground_state": {"method": "r²SCAN+rVV10", "program": "dft", "energy_above_hull_meV_per_atom": 96, "magnetic_order": "none"}, "notes_on_the_results": {"notes": ["Without the coupling, neither edge is a threefold level that lies clear of the other bands, so no split-off energy is given.", "Spins at the valence edge: the band's two branches lie 57 meV apart. The edge lies 0.166 Å⁻¹ from the zone-boundary point k = (0, 0, 1), where time reversal makes them meet, and 27 meV higher than the band there. Near that point they part by 2αk, with a linear coefficient α of 0.42 eV Å along [0 0 1], 0.15 along [1 0 0], and next to nothing at right angles to both. The edge's offset is partly in a direction with less splitting, and parts the levels only as 0.060 Å⁻¹ would at the largest α. The spins turn the opposite way to k as k goes round the point, in Dresselhaus's pattern. Their component along any one axis makes up at most 88% of their squared length, with each direction of k weighted by its splitting squared. Rashba's pattern makes up 0% of the spins' squared length, with the same weights.", "Spins at the conduction edge: the band's two branches lie within 1 meV of each other. Near the zone-boundary point k = (0, 0, 1) they part by 2αk, with a linear coefficient α of 0.06 eV Å along [0 0 1], under 0.05 along [0 1 0], and next to nothing at right angles to both. The spins point towards the point or away from it, in a radial pattern, one way where k lies along [0 0 1] and the other way where it lies across that. Their component along any one axis makes up at most 88% of their squared length, with each direction of k weighted by its splitting squared. Rashba's pattern makes up 0% of the spins' squared length, with the same weights."]}, "run_times": {"this_property": ["r²SCAN single point, 2 runs (8 atoms): 17 s (45 k-points) and 17 s (144 k-points) on 4 vCPUs (AMD EPYC).", "r²SCAN single point with band energies (8 atoms, 96 k-points, bands at 107 k-points): 14 s on 16 vCPUs (AMD EPYC).", "r²SCAN single point with band energies (8 atoms, 96 k-points, bands at 4 k-points): 21 s on 4 vCPUs (AMD EPYC).", "r²SCAN+SOC single point with band energies (8 atoms, 4×4×4 k-mesh, with a search for the band edges over many further k-points): 41 s on 16 vCPUs (AMD EPYC).", "Together these used 18 vCPU-minutes."]}}